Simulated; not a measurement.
{"formula": "RuAl2", "space_group": "Fddd", "property": "barrier to an atom's migration", "of": {"atom": "Al", "mechanism": "vacancy", "path": "the easiest that leads in all three directions"}, "method": {"name": "r²SCAN in a supercell, on paths from nudged elastic bands in the learned potential PET-MAD", "program": "The DFT code, with UPET 0.3.1 and ASE 3.30 for the paths"}, "notes": ["The barrier is the least energy, above the lowest form of one isolated vacancy, at which the hops that were found join into one network in three directions. The energy to make the vacancy, its binding to other defects, and zero-point motion are left out.", "The supercell has 48 atoms and repeats every 9.3 Å, with the crystal's lattice held. The supercell is neutral, but its vacancy may pass charge to the crystal's bands, and a real one may be charged.", "The potential's own values and the size corrections come from structures that the learned potential PET-MAD relaxed and DFT didn't. The potential was trained on r²SCAN.", "Each energy has its own size correction, for the strain between the defect and its periodic copies, which the potential finds in a cell of 288 atoms.", "For such a defect a potential can be much farther from DFT than for a simple ion in a salt.", "Fixed settings of the search for hops, unless a run says otherwise: BFGS relaxes the defect's forms to 0.015 eV/Å or for 150 steps, whichever comes first. A band starts with 5 to 9 images between its ends, and has springs of 1 eV/Å² and the improved tangent. FIRE moves it to 0.3 eV/Å or for 25 steps, and then, with its top image climbing and looser limits for the others, to 0.04 eV/Å or for 80 steps. A band that passes a resting place is split there. A top image that hasn't settled is then moved on its own, by BFGS. A hop is given up if its ends relax to other places, if over 0.12 eV/Å is left on its top image, or if an atom jumps over 2.2 Å between images. In a larger cell BFGS relaxes each form and saddle to 0.01 eV/Å or for 110 steps, with a saddle kept from moving along its band. Any band still running 120 minutes into the search is stopped, and so is any relaxation at 180 minutes.", "Fixed settings of DFT's correction of a hop: it takes up to 10 quasi-Newton steps, which start from the potential's force constants and move no atom over 0.2 Å. They end once the next is predicted to change the energy by under 0.02 eV, or 0.06 after the last that is allowed, and that change is added. A saddle whose first forces reach 0.15 eV/Å (rms) is also tested by a step off it, if any step is left.", "The remaining notes are on the crystal's structure and ground state.", "In an intermetallic compound, boride, carbide or silicide of a transition metal, the gap in r²SCAN can be too wide as well as too narrow."], "caution": "Some of these results are doubtful; see the notes after them.", "values": {"barrier_in_all_three_directions_eV": 0.61, "hops_calculated_in_DFT": [{"between": "two Al sites", "length_Å": 2.67, "direction": "in the ab plane", "saddle_above_the_lowest_form_eV": 0.51}, {"between": "two Al sites", "length_Å": 2.6, "saddle_above_the_lowest_form_eV": 0.61}], "neighbours_of_the_moving_atom": {"at_the_limiting_saddle": "2 Ru at 2.42 Å and 4 Al at 2.64 to 2.69 Å", "nearest_other_atom_there": "Ru at 3.23 Å", "nearest_Ru_there_had_they_not_moved": "2.31 Å", "nearest_Ru_when_it_is_on_its_lattice_site": "5 at 2.57 to 2.72 Å"}, "size_correction_in_the_barrier_eV": -0.03, "by_the_learned_potential_alone": {"barrier_in_all_three_directions_eV": 0.53, "energies_along_the_limiting_hop_without_size_correction_eV": [0.0, 0.15, 0.43, 0.57, 0.41, 0.14, 0.0], "limiting_hop_bows_by_Å": 0.0}}, "structure": {"origin_choice": 2, "cell": {"a": 4.707, "b": 7.979, "c": 8.783}, "sites": [["Ru", "8a", 0.125, 0.125, 0.125], ["Al", "16f", 0.125, 0.454, 0.125]], "relaxed_in": "r²SCAN", "starting_structure": "a calculated one from the Materials Project"}, "ground_state": {"method": "r²SCAN", "program": "dft", "energy_above_hull_meV_per_atom": 0, "magnetic_order": "none"}, "notes_on_the_results": {"notes": ["The supercell's net moment is 0.1 μB with the vacancy at rest, and 0.9 at the saddle. Each was started from one pattern of spins, and other states of the spins or orbitals, which weren't searched, could shift the barrier.", "On the potential's vacancy and saddle, r²SCAN found forces of 0.13 eV/Å (rms). Relaxing them in r²SCAN moved atoms by up to 0.04 Å. That took 1 step for the vacancy and 1 step for the saddle.", "The easiest path, which crosses the crystal along a, takes 0.51 eV, by a calculation that rests partly on structures which only the potential relaxed.", "In the supercell the potential has 0.45 eV for the saddle that limits its own easiest path, and on the same structures, with no atom moved, a second potential, PET-OMat, has 0.42 eV.", "The search follows a limited number of forms and hops, and can miss a lower path. Of 4 candidate hops, 3 were followed to a saddle."]}, "run_times": {"this_property": ["The learned potential PET-MAD, relaxations and nudged elastic bands for a vacancy's hops (47 atoms, at least 3 paths, minima and saddles relaxed again with 287 atoms): 2.5 min on 16 vCPUs (Intel Xeon).", "The learned potential PET-MAD, finite-difference Hessian to precondition DFT's steps, 3 runs (47 atoms): 29 to 35 s each on 4 vCPUs (AMD EPYC), summing to 96 s.", "r²SCAN single point, 6 runs (47 atoms, 9 k-points, spin-polarised): 10 to 62 s each on 16 vCPUs, summing to 2.5 min.", "Together these used 86 vCPU-minutes."]}}